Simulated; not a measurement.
{"subject": "A step of wet etching: the Si–Si bond of SiF₃–SiH₃, attacked in water by H₂O₂ with F⁻, as an oxidant, with 3 further water molecules", "context": "The cluster is a free molecule that stands for one site of silicon, with no lattice to hold it. The etchant is met in buffered HF with H₂O₂. Clusters and etchants are crossed systematically, so this needn't be a workable etch, and one step's rate isn't a film's etch rate.", "cluster_smiles": "F[Si:1](F)(F)[SiH3:2]", "etchant_smiles": "[OH:3][OH:4].[F-]", "numbered_atoms": "1 is the centre, 2 leaves it, and 3 or an atom like it attacks, and parts from 4. Protons on N, O, S and halogens are free to move, so the names are of the starting forms.", "total_charge": -1, "method": {"search": "A learned potential (OrbMol-v2), with a correction for the solvent that we fitted to DFT, searched at random for the complexes, intermediates and saddles, with protons passing directly or by way of the other molecules. It kept only paths on which the named etchant breaks the named bond, though a water may bind the centre too, and which leave the cluster's other bonds whole. So an attack by another of the molecules, on another bond or on a capping group may be faster. Most of that search ran on a quicker network that we taught to copy the potential, which then refined the lowest. All structures are closed shells, so no path by way of radicals, or of the solid's own electrons and holes, was searched.", "structures_and_vibrations": "B3LYP-D4 in PySCF, in a C-PCM continuum of water with SMD's radii (but at least 2 Å for metals), then converged the lowest candidates, followed each saddle downhill to both its ends by relaxations in short steps, and gave the vibrations, by differences of its forces. Its basis is def2-SVP on H to F, and def2-TZVP on heavier atoms without the main groups' f functions, with diffuse functions on N, chalcogens and halogens. Every structure, vibration and energy here is from DFT or beyond. ", "energies": "Final energies are single points by PySCF, in the def2-TZVPD basis with density fitting, in SMD's continuum of water at 25 °C, with SMD18's radii for Br and I and at least 2 Å for each metal. Elements past Kr have def2's scalar-relativistic core potentials, and there is no other relativity, no spin–orbit coupling and no counterpoise correction. The second continuum is C-PCM, with 1.2 times the van der Waals radii (1.32 Å for H, and at least 2.4 Å for metals) and no surface tensions. The values in a vacuum are on the same structures. There most ions with two or more negative charges don't bind their last electrons, which only the basis holds in. CCSD(T) is a composite estimate of its basis limit in a vacuum, with ωB97M-V's solvation energy added: Hartree–Fock in quadruple zeta, MP2's correlation extrapolated from triple and quadruple zeta (both by PySCF), and Psi4's DLPNO-CCSD(T) less its local MP2 in triple zeta, with its normal cut-offs, but for a tight one on pairs and looser ones on triples. The bases are jun-cc-pV(n+d)Z for H, B to F and Al to Cl, cc-pwCVnZ for the d block, and aug-cc-pwCVnZ less its highest diffuse shell for the heavier p block, with core potentials from Cu on. The d block's outer cores and the heavier p block's d shells are correlated, and other cores are frozen. On 14 small reactions of ours, the local approximation was 0.014 eV (0.6% of their mean size) from canonical CCSD(T) on average, and at most 0.04 eV (3%), and bound every complex a little too weakly.", "charges_and_bond_orders": "Charges, Wiberg's bond orders (both in intrinsic atomic orbitals) and frontier levels are ωB97M-V's in SMD. Atoms are numbered by their lines in that point's own structure, and angles are in degrees.", "free_energies": "A free energy adds to each method's energy the zero-point and thermal terms of a rigid rotor and harmonic oscillator, with Grimme's free-rotor entropy for soft modes, at 1 mol/L. Each state is the lowest arrangement that was found for it, with no symmetry number or entropy of conformers, so values are for one bond. Changes of conformer and of hydrogen bonds, the moves of protons away from an intermediate's centre or within the reactants' and products' complexes, and a metal's uptake of water are all taken to be fast.", "barriers_and_rates": "The barrier is the largest rise in free energy along the path, from the separate reactants, their complex, or any intermediate that is reached before that rise's top. B3LYP-D4, with estimated thermal terms, judges which minima off the path are so reached. But where such a minimum seemed deep enough to raise the barrier, and its way in lay within about 30 kJ/mol of that top, ωB97M-V at 25 °C settles it for all methods. Every method's barrier is along the path that is lowest by ωB97M-V, which needn't be its own lowest. Rates are Eyring's, with no tunnelling or recrossing. The continuum is that of pure water at 25 °C at every temperature, which is a rough stand-in for a hot or concentrated bath, and its own entropy is counted in the energy. Bringing molecules together costs a gas's entropy here, so a barrier from the separate reactants probably grows too fast with temperature, by roughly 15 kJ/mol in 100 K, and these rates give no reliable activation energy."}, "known_errors": "These calculations missed their check against measurements, in every method. On 31 measured rates of molecules in water, ωB97M-V's barriers are 13 kJ/mol (17%) off on average, which is over a hundredfold in rate. It orders 49 of 53 clearly different pairs of molecules' rates rightly, but its differences are about as far off as the measured ones are large. Against 19 etch rates of Si, Ge and their compounds, each taken as one site's barrier, it's 27 kJ/mol (30%) off, and orders only 16 of 21 clear pairs rightly, so it doesn't predict selectivities. Its 22 activation energies are 30 kJ/mol (51%) too low on average. No molecule tested an oxidation, fluoride's attack on Si, or any bond of Si or Ge but Si–O, and nothing tested HfO₂, ZrO₂, a low-k film or any III–V compound but AlN. For Si–Si and Si–H bonds, ωB97M-V's barriers are 4 kJ/mol (5%) off on average against five etch rates of silicon, in baths with no oxidant. In our oxidations by peroxides, ωB97M-V is on average 14 kJ/mol (about 12% of the barrier) above CCSD(T) at 100 highest saddles whose O–O is over 1.7 Å, by up to 49, but on average level with it at 292 shorter ones. So a barrier with a long O–O is probably too high, and its choice between two mechanisms with unlike O–O lengths is unreliable. The products' complex is the lowest oxidised form that was found, which may lie further steps beyond the last saddle. In our own tests, three new searches in place of the one, with an earlier and less thorough way of following them up, moved 102 barriers by 4 kJ/mol (6%) on average, 13 of them by over 10, and by at most 26. Converging and vibrating the structures again in a triple-zeta basis on every atom moved 21 smaller cases' barriers by 1.2 kJ/mol (1.4%) on average, and by at most 4. The forces leave out the grid's response. Adding it, on a finer grid, moved 34 structures' free energies by 0.3 kJ/mol on average (0.4% of a typical barrier), and by at most 3.", "separate_reactants": {"about": "The zero of every level is the cluster alone at 1 mol/L, and the etchant together with its waters at 1 mol/L, each in the continuum. That leaves out the coming together of F⁻ and H₂O₂ from a dilute bath, whose free energy is −6 kJ/mol by ωB97M-V at 1 mol/L, from three waters round each. The etchant's waters are arranged as in a further search, for forms with fewer hydrogen bonds, whose softer vibrations lower the free energy. ", "cluster": {"centre": "Si2", "centre's_charge": 1.7, "centre's_neighbours": [{"atoms": "Si2–Si5", "group": "SiH₃, which leaves", "length_ang": 2.333, "bond_order": 0.93, "charge": 0.36}, {"atoms": "Si2–F1", "group": "F", "length_ang": 1.603, "bond_order": 0.65, "charge": -0.58, "hydrogen_bonds_accepted": 0, "angle_from_the_leaving_atom": 114}, {"atoms": "Si2–F3", "group": "F", "length_ang": 1.603, "bond_order": 0.65, "charge": -0.58, "hydrogen_bonds_accepted": 0, "angle_from_the_leaving_atom": 114}, {"atoms": "Si2–F4", "group": "F", "length_ang": 1.603, "bond_order": 0.65, "charge": -0.58, "hydrogen_bonds_accepted": 0, "angle_from_the_leaving_atom": 114}], "highest_filled_eV": -11.341, "lowest_empty_eV": 0.839}, "etchant_with_its_waters": {"molecules": "H₂O₂ + F⁻ + 3 H₂O", "highest_filled_eV": -10.671, "imaginary_modes_counted_as_real_per_cm": ["10i"]}}, "mechanism": "oxidation in several steps", "lowest_path_found": [{"point": "the reactants' complex", "molecules": "Si₂H₃F₃ + H₂O₂ + F⁻ + 3 H₂O", "free_energy_at_25_C_kJ_per_mol": {"ωB97M-V": 38.5, "PBE0-D3(BJ)": 39.7, "r²SCAN-D4": 31.2, "LC-ωPBE-D3(BJ)": 44.8, "CCSD(T)": 47.0, "ωB97M-V in C-PCM": 33.9}, "energy_without_thermal_terms_by_ωB97M-V_kJ_per_mol": -36.4, "centre": "Si2", "centre's_charge": 1.64, "centre's_neighbours": [{"atoms": "Si2–Si5", "group": "SiH₃, which leaves", "length_ang": 2.328, "bond_order": 0.93, "charge": 0.37}, {"atoms": "Si2–F1", "group": "F", "length_ang": 1.608, "bond_order": 0.64, "charge": -0.57, "hydrogen_bonds_accepted": 0, "angle_from_the_leaving_atom": 119}, {"atoms": "Si2–F3", "group": "F", "length_ang": 1.607, "bond_order": 0.64, "charge": -0.58, "hydrogen_bonds_accepted": 0, "angle_from_the_leaving_atom": 118}, {"atoms": "Si2–F4", "group": "F", "length_ang": 1.624, "bond_order": 0.61, "charge": -0.59, "hydrogen_bonds_accepted": 0, "angle_from_the_leaving_atom": 108}]}, {"point": "held point 1", "what": "No lower saddle was found for this part, in which Si2–F8 forms. In its place this is the structure relaxed with Si2–F8 held apart, from which DFT falls to the bonded side when it's let go.", "force_left_on_that_bond_eV_per_ang": 0.1, "free_energy_at_25_C_kJ_per_mol": {"ωB97M-V": 43.4, "PBE0-D3(BJ)": 42.5, "r²SCAN-D4": 38.5, "LC-ωPBE-D3(BJ)": 46.7, "CCSD(T)": 46.0, "ωB97M-V in C-PCM": 44.8}, "energy_without_thermal_terms_by_ωB97M-V_kJ_per_mol": -28.5, "centre": "Si2", "centre's_charge": 1.68, "centre's_neighbours": [{"atoms": "Si2–Si5", "group": "SiH₃, which leaves", "length_ang": 2.338, "bond_order": 0.93, "charge": 0.35}, {"atoms": "Si2–F1", "group": "F", "length_ang": 1.601, "bond_order": 0.65, "charge": -0.57, "hydrogen_bonds_accepted": 0, "angle_from_the_leaving_atom": 115}, {"atoms": "Si2–F3", "group": "F", "length_ang": 1.607, "bond_order": 0.64, "charge": -0.57, "hydrogen_bonds_accepted": 0, "angle_from_the_leaving_atom": 114}, {"atoms": "Si2–F4", "group": "F", "length_ang": 1.605, "bond_order": 0.65, "charge": -0.58, "hydrogen_bonds_accepted": 0, "angle_from_the_leaving_atom": 113}, {"atoms": "Si2–F8", "group": "F", "length_ang": 3.677, "bond_order": 0, "charge": -0.68, "hydrogen_bonds_accepted": 3, "angle_from_the_leaving_atom": 63}]}, {"point": "intermediate 1", "what": "an adduct", "molecules": "Si₂H₃F₄⁻ + H₂O₂ + 3 H₂O", "free_energy_at_25_C_kJ_per_mol": {"ωB97M-V": -14.6, "PBE0-D3(BJ)": -10.4, "r²SCAN-D4": -16.1, "LC-ωPBE-D3(BJ)": -7.4, "CCSD(T)": -9.4, "ωB97M-V in C-PCM": -18.7}, "energy_without_thermal_terms_by_ωB97M-V_kJ_per_mol": -93.5, "centre": "Si2", "centre's_charge": 1.68, "centre's_neighbours": [{"atoms": "Si2–Si5", "group": "SiH₃, which leaves", "length_ang": 2.345, "bond_order": 0.9, "charge": 0.27}, {"atoms": "Si2–F1", "group": "F", "length_ang": 1.729, "bond_order": 0.47, "charge": -0.62, "hydrogen_bonds_accepted": 1, "angle_from_the_leaving_atom": 93}, {"atoms": "Si2–F3", "group": "F", "length_ang": 1.639, "bond_order": 0.6, "charge": -0.6, "hydrogen_bonds_accepted": 0, "angle_from_the_leaving_atom": 122}, {"atoms": "Si2–F4", "group": "F", "length_ang": 1.734, "bond_order": 0.47, "charge": -0.62, "hydrogen_bonds_accepted": 1, "angle_from_the_leaving_atom": 89}, {"atoms": "Si2–F8", "group": "F", "length_ang": 1.649, "bond_order": 0.58, "charge": -0.59, "hydrogen_bonds_accepted": 1, "angle_from_the_leaving_atom": 125}]}, {"point": "saddle 1", "what": "Between the two ends of its descents, Si2–O6 forms, H17 moves from O11 to O9 and H22 moves from O6 to O11.", "unstable_mode_per_cm": "526i", "that_mode_mostly_changes": ["O9–H17", "O11–H17"], "free_energy_at_25_C_kJ_per_mol": {"ωB97M-V": 32.1, "PBE0-D3(BJ)": 32.8, "r²SCAN-D4": 11.0, "LC-ωPBE-D3(BJ)": 41.2, "CCSD(T)": 51.6, "ωB97M-V in C-PCM": 33.1}, "energy_without_thermal_terms_by_ωB97M-V_kJ_per_mol": -52.2, "note": "By ωB97M-V, with the thermal terms, it lies under a neighbouring minimum, and so is no barrier from that side.", "centre": "Si2", "centre's_charge": 1.66, "centre's_neighbours": [{"atoms": "Si2–Si5", "group": "SiH₃, which leaves", "length_ang": 2.397, "bond_order": 0.79, "charge": 0.2}, {"atoms": "Si2–F1", "group": "F", "length_ang": 1.705, "bond_order": 0.5, "charge": -0.65, "hydrogen_bonds_accepted": 0, "angle_from_the_leaving_atom": 93}, {"atoms": "Si2–F3", "group": "F", "length_ang": 1.774, "bond_order": 0.43, "charge": -0.62, "hydrogen_bonds_accepted": 1, "angle_from_the_leaving_atom": 90}, {"atoms": "Si2–F4", "group": "F", "length_ang": 1.719, "bond_order": 0.49, "charge": -0.62, "hydrogen_bonds_accepted": 1, "angle_from_the_leaving_atom": 175}, {"atoms": "Si2–O6", "group": "O(O)", "length_ang": 1.859, "bond_order": 0.47, "charge": -0.51, "hydrogen_bonds_accepted": 1, "angle_from_the_leaving_atom": 86}, {"atoms": "Si2–F8", "group": "F", "length_ang": 1.719, "bond_order": 0.49, "charge": -0.66, "hydrogen_bonds_accepted": 0, "angle_from_the_leaving_atom": 94}], "other_changing_bonds": [{"atoms": "O6–H22", "length_ang": 1.512, "bond_order": 0.19}, {"atoms": "O9–H17", "length_ang": 1.251, "bond_order": 0.38}, {"atoms": "O11–H17", "length_ang": 1.173, "bond_order": 0.46}, {"atoms": "O11–H22", "length_ang": 1.036, "bond_order": 0.64}]}, {"point": "intermediate 2", "what": "an adduct", "molecules": "Si₂H₄O₂F₄²⁻ + H₃O⁺ + 2 H₂O", "free_energy_at_25_C_kJ_per_mol": {"ωB97M-V": 32.4, "PBE0-D3(BJ)": 35.4, "r²SCAN-D4": 14.8, "LC-ωPBE-D3(BJ)": 43.1, "CCSD(T)": 50.7, "ωB97M-V in C-PCM": 31.6}, "energy_without_thermal_terms_by_ωB97M-V_kJ_per_mol": -58.3, "centre": "Si2", "centre's_charge": 1.66, "centre's_neighbours": [{"atoms": "Si2–Si5", "group": "SiH₃, which leaves", "length_ang": 2.397, "bond_order": 0.79, "charge": 0.19}, {"atoms": "Si2–F1", "group": "F", "length_ang": 1.717, "bond_order": 0.49, "charge": -0.62, "hydrogen_bonds_accepted": 1, "angle_from_the_leaving_atom": 176}, {"atoms": "Si2–F3", "group": "F", "length_ang": 1.722, "bond_order": 0.48, "charge": -0.66, "hydrogen_bonds_accepted": 0, "angle_from_the_leaving_atom": 92}, {"atoms": "Si2–F4", "group": "F", "length_ang": 1.706, "bond_order": 0.49, "charge": -0.65, "hydrogen_bonds_accepted": 0, "angle_from_the_leaving_atom": 93}, {"atoms": "Si2–O6", "group": "O(O)", "length_ang": 1.832, "bond_order": 0.5, "charge": -0.54, "hydrogen_bonds_accepted": 1, "angle_from_the_leaving_atom": 86}, {"atoms": "Si2–F8", "group": "F", "length_ang": 1.798, "bond_order": 0.41, "charge": -0.61, "hydrogen_bonds_accepted": 1, "angle_from_the_leaving_atom": 92}]}, {"point": "saddle 2", "what": "Between the two ends of its descents, Si5–O6 forms, Si2–Si5 breaks, O6–O7 breaks and H20 moves from O10 to O7.", "unstable_mode_per_cm": "454i", "that_mode_mostly_changes": ["O6–O7", "Si5–O6"], "free_energy_at_25_C_kJ_per_mol": {"ωB97M-V": 47.7, "PBE0-D3(BJ)": 41.9, "r²SCAN-D4": 0.7, "LC-ωPBE-D3(BJ)": 72.8, "CCSD(T)": 58.6, "ωB97M-V in C-PCM": 49.1}, "energy_without_thermal_terms_by_ωB97M-V_kJ_per_mol": -38.1, "centre": "Si2", "centre's_charge": 1.72, "centre's_neighbours": [{"atoms": "Si2–Si5", "group": "SiH₃, which leaves", "length_ang": 2.451, "bond_order": 0.64, "charge": 0.26}, {"atoms": "Si2–F1", "group": "F", "length_ang": 1.709, "bond_order": 0.49, "charge": -0.6, "hydrogen_bonds_accepted": 1, "angle_from_the_leaving_atom": 167}, {"atoms": "Si2–F3", "group": "F", "length_ang": 1.72, "bond_order": 0.49, "charge": -0.66, "hydrogen_bonds_accepted": 0, "angle_from_the_leaving_atom": 94}, {"atoms": "Si2–F4", "group": "F", "length_ang": 1.693, "bond_order": 0.51, "charge": -0.64, "hydrogen_bonds_accepted": 0, "angle_from_the_leaving_atom": 97}, {"atoms": "Si2–O6", "group": "O(O)", "length_ang": 1.759, "bond_order": 0.57, "charge": -0.57, "hydrogen_bonds_accepted": 0, "angle_from_the_leaving_atom": 72}, {"atoms": "Si2–F8", "group": "F", "length_ang": 1.767, "bond_order": 0.43, "charge": -0.62, "hydrogen_bonds_accepted": 1, "angle_from_the_leaving_atom": 90}], "other_changing_bonds": [{"atoms": "Si5–O6", "length_ang": 2.527, "bond_order": 0.17}, {"atoms": "O6–O7", "length_ang": 1.633, "bond_order": 0.78}, {"atoms": "O7–H20", "length_ang": 1.453, "bond_order": 0.23}, {"atoms": "O10–H20", "length_ang": 1.056, "bond_order": 0.6}]}, {"point": "the products' complex", "molecules": "Si₂H₅O₂F₄⁻ + 3 H₂O", "free_energy_at_25_C_kJ_per_mol": {"ωB97M-V": -560.5, "PBE0-D3(BJ)": -527.0, "r²SCAN-D4": -554.4, "LC-ωPBE-D3(BJ)": -543.1, "CCSD(T)": -561.4, "ωB97M-V in C-PCM": -566.9}, "energy_without_thermal_terms_by_ωB97M-V_kJ_per_mol": -653.2, "centre": "Si2", "centre's_charge": 1.97, "centre's_neighbours": [{"atoms": "Si2–Si5", "group": "SiH₃(O), which leaves", "length_ang": 3.066, "bond_order": 0, "charge": 1.02}, {"atoms": "Si2–F1", "group": "F", "length_ang": 1.69, "bond_order": 0.52, "charge": -0.65, "hydrogen_bonds_accepted": 0}, {"atoms": "Si2–F3", "group": "F", "length_ang": 1.688, "bond_order": 0.51, "charge": -0.65, "hydrogen_bonds_accepted": 0}, {"atoms": "Si2–F4", "group": "F", "length_ang": 1.705, "bond_order": 0.49, "charge": -0.64, "hydrogen_bonds_accepted": 0}, {"atoms": "Si2–O6", "group": "OH₂", "length_ang": 1.901, "bond_order": 0.39, "charge": -0.71, "hydrogen_bonds_accepted": 0}, {"atoms": "Si2–O7", "group": "O(Si)", "length_ang": 1.757, "bond_order": 0.54, "charge": -1.01, "hydrogen_bonds_accepted": 1}, {"atoms": "Si2–F8", "group": "F", "length_ang": 1.701, "bond_order": 0.52, "charge": -0.65, "hydrogen_bonds_accepted": 0}]}], "barrier": {"at_25_C_kJ_per_mol": {"ωB97M-V": 62.4, "PBE0-D3(BJ)": 52.3, "r²SCAN-D4": 38.5, "LC-ωPBE-D3(BJ)": 80.2, "CCSD(T)": 68.1, "ωB97M-V in C-PCM": 67.8}, "range_over_the_methods_kJ_per_mol": 41.7, "that_range_as_percent_of_ωB97M-V's_barrier": 67, "by_ωB97M-V_it_runs": "from intermediate 1 to saddle 2", "its_parts_by_ωB97M-V_kJ_per_mol": {"energy_in_a_vacuum": 114.6, "the_continuum": -59.2, "zero_point_energy": -3.7, "thermal_enthalpy": -7.1, "minus_T_times_entropy": 17.8}, "the_same_rise_by_the_structures'_B3LYP-D4_kJ_per_mol": 46.1}, "rates": [{"celsius": 25, "barrier_by_ωB97M-V_kJ_per_mol": 62.4, "log10_of_the_rate_per_second_with_1_mol_per_L_of_etchant_with_its_parts_together": {"ωB97M-V": 1.9, "PBE0-D3(BJ)": 3.6, "r²SCAN-D4": 6.0, "LC-ωPBE-D3(BJ)": -1.3, "CCSD(T)": 0.9, "ωB97M-V in C-PCM": 0.9}}, {"celsius": 80, "barrier_by_ωB97M-V_kJ_per_mol": 64.9, "log10_of_the_rate_per_second_with_1_mol_per_L_of_etchant_with_its_parts_together": {"ωB97M-V": 3.3, "PBE0-D3(BJ)": 4.5, "r²SCAN-D4": 5.4, "LC-ωPBE-D3(BJ)": 0.0, "CCSD(T)": 2.1, "ωB97M-V in C-PCM": 2.5}}], "another_path": {"mechanism": "oxidation in several steps", "points": ["the reactants' complex", {"point": "saddle 3", "what": "Between the two ends of its descents, Si2–O6 forms and H15 moves from O6 to F8.", "unstable_mode_per_cm": "84i", "that_mode_mostly_changes": ["Si2–O6"], "free_energy_at_25_C_kJ_per_mol": {"ωB97M-V": 40.6, "PBE0-D3(BJ)": 41.8, "r²SCAN-D4": 31.3, "LC-ωPBE-D3(BJ)": 47.3, "CCSD(T)": 51.1, "ωB97M-V in C-PCM": 34.0}, "energy_without_thermal_terms_by_ωB97M-V_kJ_per_mol": -38.8, "centre": "Si2", "centre's_charge": 1.64, "centre's_neighbours": [{"atoms": "Si2–Si5", "group": "SiH₃, which leaves", "length_ang": 2.335, "bond_order": 0.91, "charge": 0.34}, {"atoms": "Si2–F1", "group": "F", "length_ang": 1.649, "bond_order": 0.57, "charge": -0.61, "hydrogen_bonds_accepted": 0, "angle_from_the_leaving_atom": 101}, {"atoms": "Si2–F3", "group": "F", "length_ang": 1.614, "bond_order": 0.63, "charge": -0.58, "hydrogen_bonds_accepted": 0, "angle_from_the_leaving_atom": 122}, {"atoms": "Si2–F4", "group": "F", "length_ang": 1.617, "bond_order": 0.62, "charge": -0.58, "hydrogen_bonds_accepted": 0, "angle_from_the_leaving_atom": 122}, {"atoms": "Si2–O6", "group": "OH(O)", "length_ang": 2.206, "bond_order": 0.24, "charge": -0.41, "hydrogen_bonds_accepted": 0, "angle_from_the_leaving_atom": 79}], "other_changing_bonds": [{"atoms": "O6–H15", "length_ang": 1.056, "bond_order": 0.61}, {"atoms": "F8–H15", "length_ang": 1.38, "bond_order": 0.23}]}, {"point": "intermediate 3", "what": "an adduct", "molecules": "Si₂H₄O₂F₃⁻ + HF + 3 H₂O", "free_energy_at_25_C_kJ_per_mol": {"ωB97M-V": 15.5, "PBE0-D3(BJ)": 14.1, "r²SCAN-D4": 4.0, "LC-ωPBE-D3(BJ)": 23.4, "CCSD(T)": 22.0, "ωB97M-V in C-PCM": 8.4}, "energy_without_thermal_terms_by_ωB97M-V_kJ_per_mol": -62.1, "centre": "Si2", "centre's_charge": 1.65, "centre's_neighbours": [{"atoms": "Si2–Si5", "group": "SiH₃, which leaves", "length_ang": 2.36, "bond_order": 0.86, "charge": 0.28}, {"atoms": "Si2–F1", "group": "F", "length_ang": 1.711, "bond_order": 0.49, "charge": -0.65, "hydrogen_bonds_accepted": 0, "angle_from_the_leaving_atom": 87}, {"atoms": "Si2–F3", "group": "F", "length_ang": 1.643, "bond_order": 0.59, "charge": -0.6, "hydrogen_bonds_accepted": 0, "angle_from_the_leaving_atom": 126}, {"atoms": "Si2–F4", "group": "F", "length_ang": 1.658, "bond_order": 0.56, "charge": -0.59, "hydrogen_bonds_accepted": 1, "angle_from_the_leaving_atom": 125}, {"atoms": "Si2–O6", "group": "O(O)", "length_ang": 1.768, "bond_order": 0.55, "charge": -0.56, "hydrogen_bonds_accepted": 1, "angle_from_the_leaving_atom": 88}]}, {"point": "saddle 4", "what": "Between the two ends of its descents, Si2–O7 forms, Si5–O6 forms, Si2–Si5 breaks, O6–O7 breaks, H16 moves from O10 to O7 and H20 moves from F8 to O10.", "unstable_mode_per_cm": "440i", "that_mode_mostly_changes": ["O6–O7", "Si5–O6"], "free_energy_at_25_C_kJ_per_mol": {"ωB97M-V": 53.3, "PBE0-D3(BJ)": 36.3, "r²SCAN-D4": -3.3, "LC-ωPBE-D3(BJ)": 78.5, "CCSD(T)": 44.3, "ωB97M-V in C-PCM": 47.0}, "energy_without_thermal_terms_by_ωB97M-V_kJ_per_mol": -14.9, "centre": "Si2", "centre's_charge": 1.78, "centre's_neighbours": [{"atoms": "Si2–Si5", "group": "SiH₃, which leaves", "length_ang": 2.466, "bond_order": 0.62, "charge": 0.3}, {"atoms": "Si2–F1", "group": "F", "length_ang": 1.651, "bond_order": 0.56, "charge": -0.59, "hydrogen_bonds_accepted": 1, "angle_from_the_leaving_atom": 94}, {"atoms": "Si2–F3", "group": "F", "length_ang": 1.639, "bond_order": 0.58, "charge": -0.6, "hydrogen_bonds_accepted": 0, "angle_from_the_leaving_atom": 92}, {"atoms": "Si2–F4", "group": "F", "length_ang": 1.648, "bond_order": 0.57, "charge": -0.61, "hydrogen_bonds_accepted": 0, "angle_from_the_leaving_atom": 169}, {"atoms": "Si2–O6", "group": "O(O)", "length_ang": 1.669, "bond_order": 0.72, "charge": -0.59, "hydrogen_bonds_accepted": 1, "angle_from_the_leaving_atom": 73}, {"atoms": "Si2–O7", "group": "OH(O)", "length_ang": 2.882, "bond_order": 0.05, "charge": -0.53, "hydrogen_bonds_accepted": 1, "angle_from_the_leaving_atom": 103}], "other_changing_bonds": [{"atoms": "Si5–O6", "length_ang": 2.529, "bond_order": 0.19}, {"atoms": "O6–O7", "length_ang": 1.667, "bond_order": 0.73}, {"atoms": "F8–H20", "length_ang": 1.057, "bond_order": 0.5}, {"atoms": "O10–H20", "length_ang": 1.322, "bond_order": 0.33}]}, "the products' complex"], "barrier_at_25_C_kJ_per_mol": {"ωB97M-V": 53.3, "PBE0-D3(BJ)": 41.8, "r²SCAN-D4": 31.3, "LC-ωPBE-D3(BJ)": 78.5, "CCSD(T)": 51.1, "ωB97M-V in C-PCM": 47.0}}, "net_reaction": {"about": "That bond's reaction with the neutral reagent, between separate molecules in the continuum with no explicit water, each at 1 mol/L but for water, which is pure. The path's own products may differ from these, as by taking up water. Against eight measured equilibria, ωB97M-V's net reactions are 28 kJ/mol (109%) too favourable for the four in which HF replaces a borate's OH, and 6 (47%) off on average for the rest.", "smiles": "F[Si](F)(F)[SiH3] + OO >> F[Si](F)(F)O[SiH3] + O", "free_energy_at_25_C_kJ_per_mol": {"ωB97M-V": -533.8, "PBE0-D3(BJ)": -510.5, "r²SCAN-D4": -526.3, "LC-ωPBE-D3(BJ)": -523.2, "CCSD(T)": -548.0, "ωB97M-V in C-PCM": -536.7}, "energy_without_thermal_terms_by_ωB97M-V_kJ_per_mol": -551.9}, "other_saddles_or_held_points": {"about": "These are the structures' own B3LYP-D4 energies, with no thermal terms, above the reactants' complex. None is on the paths above.", "list": [{"between": ["intermediate 3", "intermediate 2"], "is_a_saddle": true, "energy_kJ_per_mol": 2.8, "changing_bonds_ang": ["Si–F 2.27", "F–H 1.18", "O–H 1.17"]}, {"between": ["the products' complex", "intermediate 1"], "is_a_saddle": true, "energy_kJ_per_mol": 10.7, "changing_bonds_ang": ["Si–Si 2.51", "Si–O 1.82", "Si–O 2.62", "O–O 1.71", "O–H 1.08", "O–H 1.41"]}]}, "starts_in_the_search": 8450, "series": ["Si–SiH₃, with F or SiH₃ on the centre, in which what changes is the number of SiH₃ groups on the centre", "Si–SiH₃, with H or F on the centre, in which what changes is the number of F groups on the centre", "Si–SiH₃, with OH or F on the centre, in which what changes is the number of F groups on the centre", "MF₃–M′H₃, in which what changes is the elements M and M′", "SiF₃ bound to a larger piece of Si or SiGe, in which what changes is the group that leaves", "SiF₃ bound to a substituted Si, in which what changes is the group that leaves", "SiF₃ bound to a dopant, in which what changes is the group that leaves", "SiF₃–SiH₃ with each etchant"], "structures_ang": {"the separate cluster": ["F 1.771 1.424 -0.032", "Si 0.214 1.066 0.100", "F -0.516 1.972 -1.004", "F -0.239 1.682 1.509", "Si -0.243 -1.211 -0.113", "H 0.232 -1.633 -1.451", "H 0.488 -1.914 0.967", "H -1.707 -1.386 0.023"], "the reactants' complex": ["F 0.735 1.020 1.084", "Si 0.949 1.693 -0.362", "F -0.473 1.750 -1.109", "F 1.122 3.250 0.065", "Si 2.816 1.095 -1.617", "O 1.036 -1.834 -0.395", "O 0.521 -0.698 -1.109", "F -2.585 -1.092 1.203", "O -2.042 -1.184 -1.286", "O -2.268 1.398 1.955", "O -0.224 -1.790 1.950", "H 2.377 0.870 -3.013", "H 3.420 -0.126 -1.041", "H 3.793 2.211 -1.574", "H 0.594 -1.772 0.506", "H -0.463 -0.907 -1.230", "H -2.310 -1.174 -0.314", "H -2.240 -2.079 -1.601", "H -2.401 0.457 1.661", "H -1.308 1.486 2.043", "H 0.111 -1.052 2.482", "H -1.160 -1.525 1.702"], "held point 1": ["F 1.754 0.734 2.288", "Si 1.056 -0.674 2.597", "F 2.173 -1.773 2.239", "F 0.942 -0.726 4.197", "Si -0.987 -1.032 1.518", "O 0.735 2.270 -0.199", "O 0.225 2.955 -1.366", "F 0.937 -0.119 -1.036", "O 2.539 -2.165 -0.853", "O -1.341 -0.458 -2.184", "O -2.298 1.968 -1.404", "H -0.793 -2.079 0.495", "H -1.457 0.247 0.950", "H -1.919 -1.506 2.571", "H 0.853 1.322 -0.526", "H -0.733 2.681 -1.373", "H 2.655 -2.327 0.095", "H 1.929 -1.379 -0.900", "H -0.431 -0.368 -1.775", "H -1.193 -0.478 -3.141", "H -2.614 1.851 -0.495", "H -2.031 1.057 -1.697"], "intermediate 1": ["F 1.839 1.678 0.545", "Si 0.398 1.224 1.385", "F 0.762 2.297 2.568", "F -1.010 0.741 2.275", "Si -0.979 1.774 -0.433", "O 1.420 -1.746 -2.324", "O 0.032 -1.382 -2.168", "F 1.058 -0.261 1.661", "O -0.364 -2.370 0.297", "O -2.635 -1.368 1.527", "O 2.725 0.553 -1.786", "H -1.763 2.986 -0.061", "H -0.232 2.081 -1.679", "H -1.952 0.688 -0.714", "H 1.892 -0.892 -2.116", "H -0.174 -1.729 -1.253", "H 0.290 -1.879 0.824", "H -1.228 -2.095 0.691", "H -2.883 -1.884 2.309", "H -2.148 -0.594 1.879", "H 2.539 1.210 -2.474", "H 2.414 0.968 -0.954"], "saddle 1": ["F 3.141 0.115 1.030", "Si 1.784 -0.005 0.004", "F 0.747 -0.016 1.443", "F 1.803 -1.721 0.102", "Si 1.540 2.374 -0.167", "O 0.292 -0.123 -1.100", "O -0.120 -1.465 -1.546", "F 2.812 -0.110 -1.370", "O -1.866 -0.270 1.577", "O -2.130 -2.494 0.146", "O -1.974 0.876 -0.541", "H 0.164 2.891 -0.459", "H 2.404 3.008 -1.213", "H 1.922 3.061 1.109", "H -0.879 -0.212 1.673", "H 0.577 -2.015 -1.124", "H -2.015 0.398 0.530", "H -2.021 -1.192 1.220", "H -1.763 -3.324 0.488", "H -1.460 -2.166 -0.500", "H -1.923 1.844 -0.462", "H -1.038 0.547 -0.839"], "intermediate 2": ["F 2.137 -1.344 -0.860", "Si 1.672 0.294 -0.639", "F 2.117 0.619 -2.270", "F 3.240 0.704 -0.108", "Si 0.850 2.527 -0.347", "O -0.038 -0.141 -1.133", "O -0.329 -1.551 -1.459", "F 1.296 -0.137 1.067", "O -1.023 -0.550 1.982", "O -1.453 -2.730 0.749", "O -2.284 0.616 0.106", "H 0.355 2.846 1.031", "H -0.272 2.940 -1.249", "H 1.924 3.538 -0.607", "H -0.075 -0.354 1.678", "H 0.575 -1.934 -1.445", "H -1.606 0.031 1.363", "H -1.203 -1.503 1.622", "H -0.906 -3.491 1.001", "H -1.060 -2.384 -0.094", "H -1.495 0.430 -0.476", "H -2.421 1.575 0.089"], "saddle 2": ["F 1.654 -0.944 -0.753", "Si 1.279 0.720 -0.637", "F 1.861 0.944 -2.240", "F 2.803 1.184 -0.063", "Si 0.220 2.928 -0.543", "O -0.386 0.560 -1.181", "O -0.933 -0.890 -1.696", "F 0.836 0.438 1.050", "O -1.611 0.162 2.012", "O -1.652 -1.908 0.479", "O 0.719 -2.799 1.028", "H -0.975 3.041 0.346", "H -0.185 3.514 -1.856", "H 1.200 3.915 0.025", "H -0.708 0.405 1.689", "H -0.089 -1.338 -1.894", "H -2.191 0.879 1.713", "H -1.752 -1.109 1.110", "H -0.783 -2.361 0.759", "H -1.407 -1.490 -0.460", "H 0.926 -3.682 0.684", "H 1.175 -2.170 0.427"], "the products' complex": ["F 1.535 -0.133 2.710", "Si 0.454 0.510 1.580", "F -0.868 -0.322 2.218", "F 1.667 1.435 0.818", "Si 1.982 -1.032 -0.586", "O -0.770 1.290 0.353", "O 0.736 -0.804 0.449", "F 0.126 1.826 2.606", "O -2.748 -0.263 -0.493", "O -1.342 -2.507 0.117", "O 0.150 2.344 -1.927", "H 3.308 -0.965 0.082", "H 1.980 -0.062 -1.714", "H 1.825 -2.392 -1.166", "H -1.534 0.706 0.061", "H 0.893 1.806 -2.246", "H -2.360 -1.156 -0.306", "H -3.533 -0.201 0.074", "H -1.107 -3.058 -0.645", "H -0.546 -1.933 0.277", "H -0.377 1.684 -0.475", "H 0.530 3.226 -1.788"], "saddle 3": ["F -2.037 -1.429 2.904", "Si -0.916 -0.730 1.917", "F -1.162 0.787 2.409", "F -1.684 -1.014 0.523", "Si 1.004 -1.916 2.515", "O 0.598 0.231 0.634", "O 0.548 1.639 0.344", "F 1.030 -0.805 -1.528", "O -1.198 -0.185 -2.729", "O 2.335 1.492 -1.994", "O -1.678 1.906 -1.066", "H 0.636 -3.098 3.334", "H 1.726 -2.361 1.299", "H 1.870 -1.012 3.312", "H 0.789 -0.234 -0.294", "H -0.324 1.748 -0.145", "H -0.326 -0.461 -2.333", "H -0.994 0.090 -3.635", "H 1.943 0.587 -1.972", "H 1.906 1.900 -1.220", "H -2.482 1.710 -0.562", "H -1.584 1.156 -1.711"], "intermediate 3": ["F 1.057 -1.864 2.947", "Si 0.346 -1.494 1.435", "F 0.048 -3.087 1.163", "F 1.845 -1.126 0.829", "Si -1.063 -0.001 2.599", "O -0.461 -0.996 -0.056", "O -0.006 -1.658 -1.276", "F -1.230 1.961 -2.642", "O 2.628 1.268 -0.393", "O -2.392 0.509 -1.105", "O 1.107 0.438 -2.549", "H -0.220 1.002 3.307", "H -1.813 -0.757 3.641", "H -2.057 0.744 1.783", "H 3.586 1.284 -0.536", "H -2.854 1.007 -0.413", "H 0.362 1.065 -2.644", "H 2.463 0.457 0.124", "H -1.707 -0.041 -0.629", "H -1.738 1.368 -1.979", "H 0.421 -0.898 -1.765", "H 1.679 0.819 -1.842"], "saddle 4": ["F -0.574 -1.150 1.896", "Si -1.431 -1.203 0.486", "F -2.728 -2.186 0.682", "F -0.489 -2.396 -0.150", "Si -2.770 0.792 1.043", "O -1.232 -0.103 -0.753", "O -0.318 -0.521 -2.083", "F 2.939 1.580 -1.392", "O 0.422 2.383 -0.454", "O 2.215 -0.679 -1.203", "O 2.254 -1.288 1.449", "H -3.901 1.011 0.102", "H -2.018 2.066 1.173", "H -3.370 0.507 2.383", "H -0.083 1.552 -0.507", "H 1.263 -0.664 -1.504", "H 2.730 -0.600 1.941", "H 1.306 2.157 -0.802", "H 2.203 -0.914 -0.237", "H 2.643 0.568 -1.310", "H -0.402 0.334 -2.543", "H 1.340 -1.246 1.784"]}, "run_times": ["search by a learned potential (OrbMol-v2) plus a model of solvation, 2 runs (14 to 22 atoms): 355 to 1,129 s each on 16 vCPUs (AMD EPYC).", "convergence of saddles, with the descents to their ends, by B3LYP-D4 in C-PCM water, in PySCF, 7 runs (22 atoms): 316 to 873 s each on 8 vCPUs (AMD EPYC, Intel Xeon).", "relaxation of the lowest candidates by B3LYP-D4 in C-PCM water, in PySCF, 6 runs (22 atoms): 71 to 454 s each on 8 vCPUs (AMD EPYC, Intel Xeon).", "vibrations by B3LYP-D4 in C-PCM water, in PySCF, 10 runs (22 atoms): 462 to 705 s each on 16 vCPUs (AMD EPYC, Intel Xeon).", "def2-TZVPD single points in PySCF, in four functionals in SMD water, and in ωB97M-V also in C-PCM and a vacuum, 17 runs (3 to 22 atoms): 18 to 1,474 s each on 4 vCPUs (AMD EPYC, Intel Xeon).", "search by a learned potential (OrbMol-v2) plus a model of solvation, 4 runs (3 to 9 atoms): 10 to 175 s each on 4 vCPUs (AMD EPYC).", "relaxation of the lowest candidates by B3LYP-D4 in C-PCM water, in PySCF, 5 runs (3 to 14 atoms): 17 to 152 s each on 4 vCPUs (AMD EPYC).", "vibrations by B3LYP-D4 in C-PCM water, in PySCF, 5 runs (3 to 14 atoms): 7 to 247 s each on 4 vCPUs (AMD EPYC, Intel Xeon)."]}